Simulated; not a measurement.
{"formula": "K4(H2P2O7)2·H2O", "space_group": "C2/c", "property": "point defect", "of": {"defect": "O vacancy", "site": ["O", "4e", 0, 0.5009, 0.25]}, "method": {"name": "r²SCAN supercell at one k-point, searched from several starting structures in PBEsol, corrected for its size, and set against HSE06's band edges", "program": "VASP 6.6.1, with our DFT code for the band edges and the permittivity, and pydefect 0.10.1 for the correction", "known_error": "Seven anion vacancies' levels were 0.6 eV from measured ones on average; formation energies were 0.5 eV off for Schottky and Frenkel pairs, nearly all in halides, and a like calculation of neutral oxygen vacancies was 0.8 eV off."}, "notes": ["The remaining notes are on the crystal's structure and ground state.", "The gap in r²SCAN is typically 20 to 30% too narrow, by our tests."], "caution": "Some of these results are doubtful; see the notes after them.", "structure": {"cell": {"a": 18.031, "b": 6.925, "c": 14.262, "beta": 121.07}, "sites": [["K", "8f", 0.0164, 0.2233, 0.3961], ["K", "8f", 0.2232, 0.4079, 0.3711], ["H", "8f", 0.0494, 0.4122, 0.7868], ["H", "8f", 0.0911, 0.2983, 0.65], ["H", "8f", 0.1461, 0.2398, 0.9665], ["P", "8f", 0.1409, 0.0937, 0.7846], ["P", "8f", 0.1697, 0.4456, 0.0939], ["O", "4e", 0, 0.5009, 0.25], ["O", "8f", 0.0828, 0.1565, 0.6608], ["O", "8f", 0.1112, 0.4856, 0.1377], ["O", "8f", 0.1142, 0.1009, 0.3003], ["O", "8f", 0.148, 0.2394, 0.0389], ["O", "8f", 0.1444, 0.2548, 0.8581], ["O", "8f", 0.1751, 0.4044, 0.5224], ["O", "8f", 0.2354, 0.0826, 0.7962]], "relaxed_in": "r²SCAN", "starting_structure": "a calculated one from the Materials Project"}, "values": {"host_band_gap_eV": 7.12, "stable_charges": [2, 0], "further_charges_may_be_stable": true, "transition_levels": [{"charges": "+2/0", "above_valence_band_eV": 2.54, "below_conduction_band_eV": 4.58}], "formation_energy_with_fermi_level_at_valence_band_top_eV": {"+2": -3.92, "0": 1.15}, "formation_energy_with_fermi_level_in_mid_gap_eV": 1.15, "growth_for_these_energies": {"favours_the_defect": "most", "chemical_potentials_from_elements_at_0_K_eV": {"O": -2.04}, "in_equilibrium_with": ["the phases into which the crystal would decompose, in its place", "H₂ gas at 1000 K and 1 bar", "solid KPO₃ from the Materials Project", "solid KH₂PO₄ from the Materials Project"]}, "opposite_growth": {"chemical_potentials_from_elements_at_0_K_eV": {"O": -1.1}, "in_equilibrium_with": ["the phases into which the crystal would decompose, in its place", "O₂ gas at 1000 K and 1 bar"], "adds_to_formation_energy_eV": 0.94}}, "ground_state": {"method": "r²SCAN", "program": "our DFT code", "energy_above_hull_meV_per_atom": 14, "magnetic_order": "none"}, "notes_on_the_results": {"notes": ["Charges from +2 to 0 were calculated, in a supercell of 116 atoms whose images lie 9.7 Å apart. There, at one mean-value k-point, away from Γ, VASP relaxed ten defect structures with PBEsol, and then, with r²SCAN, the best at each charge that the defect held. A relaxation stops, often at its first step in the second functional, once it is predicted to gain under 4 meV more in the first or 8 meV in the second, and that gain is counted. One that runs out of steps may have up to 50 meV left. The size correction (after Kumagai and Oba) uses a static permittivity of 5.0 to 5.6 by axis. Of two sites it is on the one that is lowest at a charge of +2, by 2.24 eV in PBEsol. Its other charges were started only there, and on another site its levels may differ. Of the eight sites that O has, only three were calculated.", "Aligned by the mean electrostatic potential, HSE06's valence-band top lies 0.83 eV below r²SCAN's, and its conduction-band bottom 0.28 eV above r²SCAN's, whose gap is 6.01 eV with the supercell's settings. Unless it is said below, a deep level stays put while those edges move, so its depth changes by that edge's shift.", "The level (+2/0) takes more than one electron at once (negative U), and there the charge +1 lies 2.01 eV higher.", "At a charge of +2, one H atom nearby moves 2.4 Å away from the site, and then has 1 O at 1.01 Å. At a charge of 0, its 2 nearest H (at first 0.97 Å away) move about 0.6 Å inwards.", "These energies put the crystal 14 meV per atom above its competing phases of other formulas, which is within the functional's error, so it is taken as level with them, which narrows the chemical potentials' range or fixes them.", "It didn't settle on every site, so a lower one may have been missed. No run was made at a negative charge, since the search stops where PBEsol shows no level of the defect's own for more electrons, so such a state isn't ruled out.", "With the Fermi level at the valence-band top, the formation energy is 0.63 eV at a charge of +1. By these runs that charge is never stable.", "H₂ and O₂ are taken as no richer than at 1000 K and 1 bar, and all else is at 0 K. With the Fermi level less than 1.96 eV above the valence-band top its energy is below zero, so it would form until it had pushed the Fermi level back.", "Only the nearest neighbours are listed, so longer bonds may be left out. HSE06 often makes so wide a gap too narrow, by a few tenths of an eV or, in the widest, by over 2 eV, so levels may lie further from one edge or both than is given, and one just inside the true gap may be missed. The edges' error also passes into the formation energies of charged states, and of those with a shallow or localised carrier."]}, "run_times": {"this_property": ["Our DFT code, r²SCAN single point (58 atoms, 24 k-points): 20 s on 16 vCPUs (Intel Xeon).", "Our DFT code, HSE06 single point with band energies (58 atoms, 12 k-points, bands at 1 k-point): 8.8 min on 32 vCPUs (Intel Xeon).", "Our DFT code, r²SCAN single point with band energies (58 atoms, 30 k-points, bands at 4 k-points): 28 s on 16 vCPUs (Intel Xeon).", "Our DFT code, r²SCAN DFPT Γ-point phonons, permittivity and Born charges with their ground state (58 atoms, 24 k-points, further k-points of its own for the field's response): 7.4 min on 16 vCPUs (Intel Xeon).", "pydefect, finite-size charge corrections, 7 runs: 2 to 4 s each on 4 vCPUs, summing to 19 s.", "Its runs, timed or not, include those on the perfect crystal, and any on an element, but not those behind its hull of competing phases."]}}